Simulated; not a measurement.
{"formula": "Cd2ZnSe3", "space_group": "Imm2", "property": "point defect", "of": {"defect": "Cd on Zn's site"}, "method": {"name": "HSE06 supercell at one k-point, with the atoms held where r²SCAN+rVV10 left them after a search in PBEsol, and corrected for its size", "program": "VASP 6.6.1, with our DFT code for the band gap and the permittivities, and pydefect 0.10.1 for the correction", "known_error": "This sort of defect wasn't checked systematically, but donors' levels deeper than 0.1 eV were 0.3 eV from measured ones on average, and anion vacancies' 0.5 eV."}, "notes": ["Charges from +2 to −2 were calculated, in a supercell of 48 atoms whose images lie 10.3 Å apart. There, at one mean-value k-point, away from Γ, VASP relaxed 16 defect structures with PBEsol, and then, with r²SCAN+rVV10, the best at each charge that the defect held. A relaxation stops, often at its first step in the second functional, once it is predicted to gain under 4 meV more in the first or 8 meV in the second, and that gain is counted. One that runs out of steps may have up to 50 meV left. The size correction (after Kumagai and Oba) uses a static permittivity of 9.7 to 9.9 by axis.", "VASP then ran HSE06 on one of the defect's structures and on the perfect cell, with the atoms held. Those are the states that were stable in r²SCAN or might become so, and the hybrid hasn't tested any other charge. The valence-band top is the perfect cell's highest level, moved by r²SCAN's step from its k-point to the true top, and the gap of 1.7 eV is HSE06's by our DFT code.", "An electron that might trap itself beside it wasn't sought. Only the nearest neighbours are listed, so longer bonds may be left out.", "The remaining notes are on the crystal's structure and ground state.", "The gap in r²SCAN+rVV10 is typically 20 to 30% too narrow, by our tests."], "values": {"host_band_gap_eV": 1.71, "stable_charges": [0], "transition_levels": []}, "structure": {"cell": {"a": 4.179, "b": 12.61, "c": 5.976}, "sites": [["Cd", "4d", 0, 0.3367, 0], ["Zn", "2a", 0, 0, 0.0014], ["Se", "2b", 0, 0.5, 0.7237], ["Se", "4d", 0, 0.1586, 0.7676]], "relaxed_in": "r²SCAN+rVV10", "starting_structure": "a calculated one from the Alexandria database"}, "ground_state": {"method": "r²SCAN+rVV10", "program": "our DFT code", "energy_above_hull_meV_per_atom": 8, "magnetic_order": "none"}, "notes_on_the_results": {"notes": ["The defect is neutral at every Fermi level, with no level found in the gap. No positive state was found to be stable in the gap. No negative state was found to be stable in the gap.", "Counting from the valence-band top, the study from r²SCAN+rVV10's energies, in the same gap, has no level in the gap.", "At a charge of 0, it has 4 Se at 2.60 to 2.63 Å, where Zn had 4 Se at 2.44 to 2.48 Å."]}, "run_times": {"this_property": ["Our DFT code, r²SCAN single point, 2 runs (6 atoms): 7 s (64 k-points) and 7 s (243 k-points) on 4 vCPUs.", "Our DFT code, r²SCAN single point with band energies (6 atoms, 64 k-points, bands at 78 k-points): 6 s on 16 vCPUs (AMD EPYC).", "Our DFT code, r²SCAN single point with band energies, 2 runs (6 atoms, bands at 4 k-points): 8 s (64 k-points) and 11 s (135 k-points) on 4 vCPUs.", "Our DFT code, HSE06 single point (6 atoms, 135 k-points): 52 s on 16 vCPUs (AMD EPYC).", "Our DFT code, r²SCAN DFPT Γ-point phonons, permittivity and Born charges with their ground state (6 atoms, 144 k-points, 576-point k-mesh for the density and further k-points of its own for the field's response): 87 s on 16 vCPUs (AMD EPYC).", "pydefect, finite-size charge corrections, 16 runs: 2 to 4 s each on 4 vCPUs (AMD EPYC), summing to 48 s.", "Its runs, timed or not, include those on the perfect crystal, and the semilocal search for the defect's structures."]}}